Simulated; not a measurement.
{"reaction": "Ti(C5Me5)(OMe)3 + HF → Ti(C5Me5)F(OMe)2 + MeOH", "what": "Exchange of OMe in trimethoxo(pentamethylcyclopentadienyl)titanium with HF, in the gas", "ligands": {"C5Me5": "pentamethylcyclopentadienyl", "OMe": "methoxo"}, "about": "Each species is calculated as one uncharged molecule in vacuum, in its lowest form found, whatever its form in a real solid, liquid or vapour. Molecules are chosen to fill series, and some have never been made.", "series": ["Exchange of OMe in Ti(OMe)3Z with HF, in the gas", "Exchange of OMe in Ti(C5Me5)(OMe)3 with a co-reactant, in the gas"], "method": {"program": "The DFT code, in Gaussian basis sets, with all electrons and scalar relativity (X2C).", "structures": "Shapes, conformers and spins were searched with the learned potential OrbMol-v2. The lowest few of each spin were then relaxed in PBE0-D3(BJ), which also gave the harmonic vibrations. That used x2c-TZVPPall on C and H, and the energies' basis on other atoms.", "energies": "Single points on those structures, each with a search for lower electronic states, in x2c-TZVPPall (quadruple zeta from K on) with added diffuse functions, and with no counterpoise correction. Open shells are unrestricted, and so is a singlet where that lowers it. Each species has the spin that is lowest in ωB97M-V, which is the main method. ωB97M(2) is a double hybrid.", "CCSD(T)": "On restricted Hartree–Fock orbitals, in x2c-TZVPPall, plus MP2's change on going to x2c-QZVPPall with added diffuse functions. Hf to Hg instead have cc-pwCVTZ-PP and cc-pwCVQZ-PP, with core potentials. The valence is correlated, with any shells just under it, and the rest is frozen. It isn't extrapolated to a complete basis.", "thermal_terms": "An ideal gas at 1 bar, of rigid rotors with PBE0-D3(BJ)'s unscaled harmonic vibrations. The entropy of modes under about 100 cm⁻¹ is damped by Grimme's formula. Only one conformer counts, so entropies and free energies of floppy molecules are rough. All the methods share these terms, and the spin–orbit shift.", "charges_and_bond_orders": "Intrinsic charges and spin populations come from the DFT code's own form of intrinsic atomic orbitals, and bond orders are Wiberg–Mayer indices in similar orbitals.", "spin_orbit_coupling": "Only degenerate radicals' first-order lowering is counted, from their PBE0 orbitals, or for a free atom from the DFT code's built-in PBE atom."}, "check_against_measurements": "This reaction counts as unchecked, as the check had too few cases like it. On 30 measured exchange enthalpies (nearly all the mean, per ligand, of replacing all of a centre's halides, methyls or hydrides with HF or water), ωB97M-V is off by a mean of 5 kJ/mol (11%), and passes the marks that were set beforehand.", "check_of_the_search": "Of 139 random reactions that were searched again, with 2.5 times the effort and other random starts, 0 of 263 species and 2 of 32 saddles came out over 4 kJ/mol lower. The largest fall in a barrier was 41 kJ/mol (13%). The reaction enthalpies moved by a mean of 0.1 kJ/mol (0.04%). That leaves out 1 whose repeat hadn't ended.", "products_less_reactants": {"enthalpy_at_298_K_kJ_per_mol": {"ωB97M-V": -49.3, "PBE0-D3(BJ)": -46.3, "r²SCAN-D4": -49.7, "ωB97M(2)": -45.2, "CCSD(T)": -38.9}, "agreement": "The 5 values agree on its sign. They span 11 kJ/mol, or 22% of ωB97M-V's.", "its_parts_kJ_per_mol": {"ωB97M-V electronic energy": -53.2, "spin–orbit shift": 0.0, "PBE0-D3(BJ) zero-point energy": 6.7, "heating to 298 K": -2.7}, "PBE0-D3(BJ)_entropy_at_298_K_J_per_mol_K": 31, "ωB97M-V_Gibbs_energy_at_1_bar_kJ_per_mol": {"298 K": -58, "500 K": -64, "700 K": -70}, "D3(BJ)_dispersion's_part_of_PBE0's_value_kJ_per_mol": 11.5}, "barrier": {"path": "One step, in the reactant's spin, in which one molecule of the co-reactant binds to the centre, and passes a hydrogen to the leaving ligand's donor atom. No other mechanism was searched, and one may be faster. Any complex of the two reactants isn't calculated here. Where a Lewis acid meets a base such as NH3 or H2O, the barrier from their complex can be higher by 100 kJ/mol or more.", "search": "It's the lowest found in 40 tries with the learned potential OrbMol-v2, refined in PBE0-D3(BJ). Only the potential's own saddle, which lies close by, was followed downhill to both sides.", "check_against_measurements": "This kind of step is unchecked, as the check had no such case. A check on 9 measured activation energies (of β-hydride elimination from alkyls of B, Al and Ga, and of the decay of SiH4, Si2H6 and GeH4) missed its marks, as only 5 gave a saddle in PBE0. With ωB97M-V added for such saddles, 9 of the same cases give one, and ωB97M-V is off by a mean of 10 kJ/mol (6.3%), and most on Si2H6, whose saddle lies under its products. Its changes between like molecules are 83% off, and too few are clear for a verdict.", "notes": ["The saddle lies below the separate reactants, which first bind to each other."], "from_the_separate_reactants_to_the_saddle_without_tunnelling": {"enthalpy_at_298_K_kJ_per_mol": {"ωB97M-V": -28.1, "PBE0-D3(BJ)": -26.0, "r²SCAN-D4": -38.8, "ωB97M(2)": -26.6}, "agreement": "The 4 values agree on its sign. They span 13 kJ/mol, or 45% of ωB97M-V's.", "its_parts_kJ_per_mol": {"ωB97M-V electronic energy": -25.2, "spin–orbit shift": 0.0, "PBE0-D3(BJ) zero-point energy": 4.5, "heating to 298 K": -7.5}, "PBE0-D3(BJ)_entropy_at_298_K_J_per_mol_K": -169, "ωB97M-V_Gibbs_energy_at_1_bar_kJ_per_mol": {"298 K": 22, "500 K": 55, "700 K": 87}, "D3(BJ)_dispersion's_part_of_PBE0's_value_kJ_per_mol": -9.9}, "saddle_in_PBE0-D3(BJ)": {"imaginary_wavenumber_cm⁻¹": 317, "breaking": [{"bond": "F–H", "length_Å": 1.129, "order": 0.38}, {"bond": "Ti–O", "length_Å": 1.997, "order": 0.5}], "forming": [{"bond": "O–H", "length_Å": 1.188, "order": 0.42}, {"bond": "Ti–F", "length_Å": 2.333, "order": 0.18}], "moving_hydrogen's_intrinsic_charge_e": 0.41, "centre's_intrinsic_charge_e": 1.45, "atoms_Å": "Ti 0.000 0.000 0.000; C 1.915 2.413 1.448; C 1.724 1.619 0.207; C 0.929 1.981 -0.910; C 0.136 3.236 -1.029; C 1.065 0.969 -1.887; C 0.457 0.958 -3.246; C 1.942 -0.026 -1.369; C 2.385 -1.238 -2.113; C 2.355 0.384 -0.081; C 3.283 -0.323 0.844; H 2.896 2.899 1.446; H 1.851 1.773 2.328; H 1.158 3.190 1.544; H -0.474 3.413 -0.142; H -0.529 3.207 -1.891; H 0.797 4.098 -1.154; H 0.210 -0.055 -3.558; H 1.152 1.383 -3.977; H -0.459 1.547 -3.284; H 1.545 -1.729 -2.605; H 3.109 -0.969 -2.887; H 2.865 -1.961 -1.456; H 4.247 0.193 0.893; H 3.475 -1.346 0.525; H 2.875 -0.354 1.856; C -2.667 0.984 -1.041; O -1.650 0.690 -0.139; H -2.641 0.297 -1.892; H -2.577 2.012 -1.409; H -3.637 0.888 -0.542; C 0.798 -2.953 0.813; O 0.011 -1.988 0.181; H 0.209 -3.856 1.000; H 1.156 -2.563 1.768; H 1.665 -3.227 0.203; C -0.874 -0.297 2.671; O 0.159 0.126 1.829; H -1.792 0.271 2.481; H -0.576 -0.144 3.713; H -1.105 -1.360 2.531; F -0.759 -1.309 -1.776; H -0.401 -1.969 -0.933"}}, "rates": {"method": "Transition-state theory for this one path, with no tunnelling or recrossing, for a free precursor molecule in 100 Pa of the co-reactant. It's capped where the step or its reverse would outrun the collisions of hard spheres 5 Å across. Where the two bind by over about 90 kJ/mol, most of the precursor can be held as their complex, and reacts more slowly than this. It's the forward rate alone, in the high-pressure limit, so a small molecule at a reactor's pressure can be far slower, and a surface far faster. The rates aren't checked against measurements, and an error of 10 kJ/mol changes one 8-fold at 300 °C. The methods share their entropies, whose error can be tenfold too, and isn't in the spread.", "200 °C": {"log10_of_the_rate_per_s": {"ωB97M-V": 4.4, "PBE0-D3(BJ)": 4.2, "r²SCAN-D4": 5.6, "ωB97M(2)": 4.3}, "spread_across_methods_in_powers_of_ten": 1.4, "in_ωB97M-V": {"set_by": "the saddle", "ΔH_kJ_per_mol": -30, "log10_of_the_prefactor_of_exp(−ΔH/RT)_per_s": 1.1}}, "300 °C": {"log10_of_the_rate_per_s": {"ωB97M-V": 4.0, "PBE0-D3(BJ)": 3.8, "r²SCAN-D4": 5.0, "ωB97M(2)": 3.9}, "spread_across_methods_in_powers_of_ten": 1.2, "in_ωB97M-V": {"set_by": "the saddle", "ΔH_kJ_per_mol": -30, "log10_of_the_prefactor_of_exp(−ΔH/RT)_per_s": 1.3}}, "400 °C": {"log10_of_the_rate_per_s": {"ωB97M-V": 3.7, "PBE0-D3(BJ)": 3.6, "r²SCAN-D4": 4.6, "ωB97M(2)": 3.6}, "spread_across_methods_in_powers_of_ten": 1.0, "in_ωB97M-V": {"set_by": "the saddle", "ΔH_kJ_per_mol": -30, "log10_of_the_prefactor_of_exp(−ΔH/RT)_per_s": 1.4}}}, "species": [{"species": "Ti(C5Me5)(OMe)3", "name": "trimethoxo(pentamethylcyclopentadienyl)titanium", "formula": "C13H24O3Ti", "spin": "singlet", "starts_relaxed": {"by the learned potential": 32, "by DFT, until clearly higher": 2}, "in_PBE0-D3(BJ)": {"bonds_to_the_centre": [{"ligand": "C5Me5", "count": 1, "binds": "by 5 of its 5 possible donor atoms", "distances_Å": {"Ti–C": [2.358, 2.367, 2.377, 2.389, 2.402]}, "sum_of_those_bonds'_orders": 1.1, "ligand's_intrinsic_charge_e": -0.28}, {"ligand": "OMe", "count": 1, "distances_Å": {"Ti–O": 1.815}, "bond_order": 0.94, "relaxed_force_constant_N_per_m": 290, "ligand's_intrinsic_charge_e": -0.38}, {"ligand": "OMe", "count": 1, "distances_Å": {"Ti–O": 1.796}, "bond_order": 0.98, "relaxed_force_constant_N_per_m": 346, "ligand's_intrinsic_charge_e": -0.36}, {"ligand": "OMe", "count": 1, "distances_Å": {"Ti–O": 1.844}, "bond_order": 0.87, "relaxed_force_constant_N_per_m": 297, "ligand's_intrinsic_charge_e": -0.41}], "angles_degrees": {"C5Me5–Ti–O": [110, 118, 119], "O–Ti–O": [101, 103, 105]}, "centre's_charge_e": {"intrinsic": 1.42, "Bader": 2.17}, "dipole_moment_D": 1.41, "highest_filled_level_eV": -6.17, "orbital_gap_eV": 5.64, "zero_point_energy_kJ_per_mol": 913.7, "entropy_at_298_K_J_per_mol_K": 678, "strongest_harmonic_infrared_bands_[cm⁻¹,km/mol]": [[589, 265], [1166, 206], [1188, 282], [1223, 304], [2993, 322]], "atoms_Å": "Ti 0.000 0.000 0.000; C 2.021 2.386 1.408; C 1.768 1.617 0.161; C 0.890 2.023 -0.877; C 0.081 3.274 -0.857; C 0.945 1.048 -1.901; C 0.250 1.075 -3.219; C 1.834 0.025 -1.482; C 2.190 -1.175 -2.292; C 2.348 0.383 -0.209; C 3.350 -0.378 0.591; H 2.470 3.357 1.180; H 2.701 1.854 2.073; H 1.089 2.557 1.949; H -0.403 3.409 0.112; H -0.696 3.267 -1.620; H 0.711 4.151 -1.034; H -0.343 0.173 -3.385; H 0.977 1.146 -4.032; H -0.417 1.932 -3.302; H 1.314 -1.610 -2.777; H 2.900 -0.913 -3.083; H 2.654 -1.951 -1.684; H 4.346 0.061 0.487; H 3.416 -1.416 0.268; H 3.103 -0.379 1.654; C -2.618 0.800 -1.266; O -1.590 -0.046 -0.874; H -2.407 1.266 -2.235; H -2.780 1.600 -0.534; H -3.550 0.233 -1.364; C 0.925 -2.877 0.786; O 0.245 -1.716 0.469; H 0.214 -3.670 1.039; H 1.590 -2.729 1.644; H 1.531 -3.228 -0.058; C -1.503 0.325 2.389; O -0.498 0.841 1.563; H -2.451 0.210 1.850; H -1.668 1.004 3.231; H -1.227 -0.658 2.788"}}, {"species": "HF", "name": "hydrogen fluoride", "formula": "HF", "smiles": "F", "spin": "singlet"}, {"species": "Ti(C5Me5)F(OMe)2", "name": "fluorodimethoxo(pentamethylcyclopentadienyl)titanium", "formula": "C12H21FO2Ti", "spin": "singlet", "starts_relaxed": {"by the learned potential": 32, "by DFT, until clearly higher": 3}, "in_PBE0-D3(BJ)": {"bonds_to_the_centre": [{"ligand": "C5Me5", "count": 1, "binds": "by 5 of its 5 possible donor atoms", "distances_Å": {"Ti–C": [2.354, 2.361, 2.363, 2.367, 2.383]}, "sum_of_those_bonds'_orders": 1.15, "ligand's_intrinsic_charge_e": -0.22}, {"ligand": "F", "count": 1, "distances_Å": {"Ti–F": 1.804}, "bond_order": 0.75, "relaxed_force_constant_N_per_m": 343, "ligand's_intrinsic_charge_e": -0.53}, {"ligand": "OMe", "count": 1, "distances_Å": {"Ti–O": 1.83}, "bond_order": 0.9, "relaxed_force_constant_N_per_m": 311, "ligand's_intrinsic_charge_e": -0.39}, {"ligand": "OMe", "count": 1, "distances_Å": {"Ti–O": 1.786}, "bond_order": 1.01, "relaxed_force_constant_N_per_m": 376, "ligand's_intrinsic_charge_e": -0.34}], "angles_degrees": {"C5Me5–Ti–F": [114], "C5Me5–Ti–O": [111, 120], "F–Ti–O": [103], "O–Ti–O": [104]}, "centre's_charge_e": {"intrinsic": 1.49, "Bader": 2.19}, "dipole_moment_D": 2.73, "highest_filled_level_eV": -6.36, "orbital_gap_eV": 5.58, "zero_point_energy_kJ_per_mol": 810.0, "entropy_at_298_K_J_per_mol_K": 643, "strongest_harmonic_infrared_bands_[cm⁻¹,km/mol]": [[620, 148], [1109, 246], [1220, 410], [3001, 201], [3046, 155]], "atoms_Å": "Ti 0.000 0.000 0.000; C -1.983 2.730 0.070; C -1.161 1.872 -0.830; C -1.613 0.742 -1.565; C -3.002 0.200 -1.591; C -0.520 0.243 -2.312; C -0.528 -0.919 -3.239; C 0.611 1.049 -2.027; C 1.977 0.849 -2.584; C 0.211 2.065 -1.125; C 1.086 3.140 -0.583; H -2.280 3.653 -0.437; H -1.438 3.016 0.971; H -2.897 2.226 0.382; H -3.567 0.498 -0.710; H -3.010 -0.890 -1.635; H -3.545 0.567 -2.467; H 0.265 -1.623 -2.982; H -0.373 -0.591 -4.271; H -1.475 -1.456 -3.200; H 2.193 -0.212 -2.719; H 2.078 1.336 -3.559; H 2.741 1.266 -1.927; H 1.238 3.926 -1.327; H 2.063 2.750 -0.297; H 0.649 3.601 0.302; F 1.335 0.650 1.025; C 1.056 -2.620 0.291; O 0.668 -1.599 -0.587; H 1.294 -3.520 -0.283; H 0.258 -2.865 1.002; H 1.945 -2.332 0.865; C -2.488 -0.564 1.805; O -1.253 -0.454 1.188; H -3.155 -1.221 1.236; H -2.970 0.414 1.905; H -2.367 -0.985 2.808"}}, {"species": "MeOH", "name": "methanol", "formula": "CH4O", "smiles": "CO", "spin": "singlet"}], "run_times": ["search over shapes, conformers and spins, with the learned potential OrbMol-v2, 4 runs (2 to 41 atoms): 10 to 387 s each on 4 vCPUs (AMD EPYC).", "PBE0-D3(BJ) relaxations and vibrations, in the DFT code, 2 runs (37 to 41 atoms): 743 to 978 s each on 16 vCPUs (AMD EPYC).", "single points in four functionals, with PBE0's charges and bond orders, in the DFT code, 3 runs (37 to 43 atoms): 327 to 532 s each on 16 vCPUs (AMD EPYC).", "PBE0-D3(BJ) relaxations and vibrations, in the DFT code, 2 runs (2 to 6 atoms): 4 to 16 s each on 4 vCPUs (AMD EPYC).", "single points in four functionals, with PBE0's charges and bond orders, in the DFT code, 2 runs (2 to 6 atoms): 9 to 20 s each on 4 vCPUs (AMD EPYC).", "CCSD(T) in a triple-zeta basis, and MP2 in a quadruple-zeta one, in the DFT code, 2 runs (37 to 41 atoms): 121 to 223 s each on one H200.", "CCSD(T) in a triple-zeta basis, and MP2 in a quadruple-zeta one, in the DFT code, 2 runs (2 to 6 atoms): 3 to 5 s each on 4 vCPUs (AMD EPYC).", "search for the saddle point, with the learned potential OrbMol-v2 (43 atoms): 2,499 s on 4 vCPUs (AMD EPYC).", "PBE0-D3(BJ) saddle search and vibrations, in the DFT code (43 atoms): 610 s on 16 vCPUs (AMD EPYC)."]}